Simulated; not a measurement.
{"formula": "LiSrBO3", "space_group": "P2_1/c", "property": "relaxed structure and ground state", "method": {"name": "HSEsol", "program": "dft", "in_general": "The crystal is relaxed with density functional theory in a plane-wave PAW code, using HSEsol, a hybrid of PBEsol with a quarter of exact exchange at short range, with spin. DFT starts from a learned potential's guess (PET-MAD or PET-OMat) where that lies near the starting structure, and from the starting structure too where the guess goes far. A few collinear magnetic orders are tried wherever a moment survives, and the relaxation keeps the starting symmetry unless such an order lowers it. All this is at 0 K, for perfectly ordered crystals, without zero-point energy, spin–orbit coupling, a Hubbard U or long-range dispersion forces. Here r²SCAN relaxes each crystal first and searches its magnetic orders. HSEsol then relaxes it again on a coarser k-mesh, and its energy is corrected to the usual mesh by the change that r²SCAN shows between the two. In HSE06, where we tested it, that leaves an error of about 2 meV per atom in an insulator, and up to 20 in a metal. Where both functionals give a crystal no moments and a gap of over 0.15 eV, and r²SCAN shows that the coarser mesh displaces its structure, that is corrected in the same way.", "caveats": ["HSEsol keeps HSE06's screening length, which HSE06's authors chose partly by its agreement with 13 solids' measured band gaps, and this crystal may have been among them."]}, "structure": {"cell": {"a": 6.465, "b": 6.617, "c": 7.675, "beta": 123.2}, "sites": [["Li", "4e", 0.0907, 0.0938, 0.1927], ["Sr", "4e", 0.336, 0.6219, 0.1326], ["B", "4e", 0.2376, 0.1322, 0.9264], ["O", "4e", 0.0615, 0.1074, 0.7167], ["O", "4e", 0.2564, 0.5108, 0.5638], ["O", "4e", 0.3881, 0.2019, 0.4937]], "relaxed_in": "HSEsol", "starting_structure": "a measured one from the Crystallography Open Database", "before_relaxation": {"space_group": "P2_1/c", "cell": {"a": 6.48, "b": 6.68, "c": 7.702, "beta": 123.11}, "sites": [["Li", "4e", 0.0928, 0.0914, 0.193], ["Sr", "4e", 0.3344, 0.6238, 0.1324], ["B", "4e", 0.2384, 0.1326, 0.927], ["O", "4e", 0.0618, 0.1105, 0.7178], ["O", "4e", 0.2596, 0.5103, 0.5633], ["O", "4e", 0.3867, 0.2007, 0.494]]}}, "values": {"volume_Å3_per_atom": 11.45, "density_g_per_cm3": 3.71, "formation_energy_eV_per_atom": -2.796, "band_gap_eV": 6.23, "least_direct_gap_eV": 6.49, "magnetic_order": "none"}, "measured": ["Measured at an unlisted temperature: a = 6.480 Å, b = 6.680 Å, c = 7.702 Å and β = 123.11° (Cheng et al., Chemistry of Materials 13, 1841, 2001; COD 4001744). The relaxed volume is 1.6% smaller. In the measured cell, the relaxed fractional coordinates put every atom within 0.03 Å of its measured place."], "notes_on_the_results": {"notes": ["Relaxed LiSrBO₃: space group P2_1/c, 24 atoms in the primitive cell, 11.45 Å³ per atom, 3.71 g/cm³", "Neighbours: Li has 5 O at 1.94 to 2.16 Å. Sr has 7 O at 2.48 to 2.68 Å. B has 3 O (2 at 1.37 and 1 at 1.38 Å). O1 has 1 B at 1.38 Å, 2 Li at 1.99 and 2.00 Å and 2 Sr at 2.50 and 2.67 Å. O2 has 1 B at 1.37 Å, 2 Li at 1.94 and 2.09 Å and 2 Sr at 2.48 and 2.53 Å. O3 has 1 B at 1.37 Å, 1 Li at 2.16 Å and 3 Sr (1 at 2.50, 1 at 2.51 and 1 at 2.68 Å). The shortest Li–B distance is 2.33 Å, Li–Li 2.80 Å, Sr–B 2.97 Å, Li–Sr 3.14 Å and Sr–Sr 3.81 Å.", "Formation energy: −2.796 eV per atom, from bcc Li (space group Im-3m), fcc Sr (space group Fm-3m, ferromagnetic in the lowest state that our search found in HSEsol, unlike the real metal), α-rhombohedral B (space group R-3m) and O₂ molecules.", "Magnetism: no moments.", "r²SCAN had relaxed the crystal to 11.70 Å³ per atom.", "Band gap (HSEsol): 6.23 eV, indirect, from the zone-boundary point k = (0.5, 0, 0) to Γ. The least direct gap is 6.49 eV, at a point near k = (0.02, 0, 0.07). On this structure r²SCAN's gap is 5.29 eV, and its least direct gap is 5.54 eV. Here k is in the reciprocal axes of the conventional cell."]}, "run_times": {"this_calculation": ["The learned potential PET-MAD, first guess at the structure, which DFT may not use (24 atoms): 10 s on 4 vCPUs (Intel Xeon).", "r²SCAN single point, 2 runs (24 atoms): 5 s (12 k-points) and 12 s (36 k-points, spin-polarised) on 4 vCPUs (AMD EPYC).", "r²SCAN single point, 2 runs (24 atoms, 150 k-points): 6 to 7 s each on 16 vCPUs (AMD EPYC).", "r²SCAN relaxation (24 atoms, 36 k-points, 6 steps): 6 s on 16 vCPUs (AMD EPYC).", "HSEsol relaxation (24 atoms, 12 k-points, 9 steps): 3.0 min on 16 vCPUs (AMD EPYC).", "r²SCAN single point with band energies (24 atoms, 36 k-points, bands at 86 k-points): 17 s on 16 vCPUs (Intel Xeon).", "r²SCAN single point with band energies, 2 runs (24 atoms, 36 k-points): 7 s (bands at 11 k-points) and 7 s (bands at 10 k-points) on 4 vCPUs (AMD EPYC).", "HSEsol single point with band energies (24 atoms, 3×3×3 k-mesh, bands at 2 k-points): 46 s on 16 vCPUs (Intel Xeon).", "Together these used 73 vCPU-minutes."]}}